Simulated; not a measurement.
{"material": "amorphous Ge₃₆Sb₃₄Te₃₀", "family": "selector and phase-change alloys", "design": {"base": "Sb", "second": "Ge", "second_percent": 36, "third": "Te", "third_percent": 30, "fourth": null, "fourth_percent": 0}, "nominal_atomic_percent": {"Ge": 36.0, "Sb": 34.0, "Te": 30.0}, "method": "One cell of this glass, which learned potentials quenched from the melt and DFT then relaxed. One cell's values scatter about the glass's. The melts were cooled under a load, which was chosen to bring six trial glasses near their measured densities. So fast a quench leaves more disorder than a real glass has, and the composition may really crystallise or unmix. VASP then calculated the cells in r²SCAN+rVV10 at one k-point, without spin. A cell counts as relaxed if no force is over 0.15 eV/Å. A learned potential proposes how the ions follow a strain or a field, and directions in which it slides are pinned. That can leave one cell's modulus a fifth too high. The moduli are Voigt's averages, an upper bound. Neighbours are counted within 0.4 Å of the sum of their covalent radii but not across four-membered rings, and their means are over the atoms. The mean bond length averages each kind of bond's median. The formation energy is from the elements' crystals and molecules, whose runs had their own cutoff and k-meshes, with no correction. The electrons' responses are plain r²SCAN's. The spectrum is of independent electrons on a finer mesh, with the empty bands raised by HSE06's shift. Tauc's line is fitted where α is 100,000 to 400,000 per cm. The index is at 1550 nm, from that spectrum alone. The index leaves out the defects' absorption, below the Tauc gap or under 0.25 eV in r²SCAN. A nearly gapless cell's index can be a fifth from the others'.", "check_against_measurements": {"summary": "Against measurements on chalcogenide films and glasses, this method's mean error, and its root-mean-square error in a change, were: density 3% low and 4% (32 cases, and 1 with no value); Young's modulus 14% low and 20% (32 cases); index 7% high and 11% (18 cases); dielectric constant κ 4% high and 24% (8 cases, and 2 with no value); Tauc gap 22% low and 29% (27 cases). Over amorphous materials of all sorts, they were 1% high and 2% for 50 bond lengths, and 1% high and 13% for 53 coordination numbers. Between like materials the Tauc gap did no better than predicting no change. There were too few cases to judge dielectric constant κ. No formation energy or thermal conductivity was compared.", "properties": {"density": {"bar": "met", "least_change_taken_as_resolved": "10%"}, "Young's modulus": {"bar": "missed, with an error in a change of 20%, against a bar of 13% and 44% for predicting no change", "least_change_taken_as_resolved": "22%"}, "refractive index": {"bar": "missed, with an error in a change of 11%, against a bar of 3.5% and 22% for predicting no change", "least_change_taken_as_resolved": "13%"}, "mean bond length": {"bar": "missed, with an error in a change of 2.7% among films, against a bar of 2% and 22% for predicting no change", "least_change_taken_as_resolved": "4%"}, "mean coordination number": {"bar": "missed, with an error in a change of 13% (15% among films), against a bar of 10% and 69% for predicting no change", "least_change_taken_as_resolved": "17%"}}, "failed": {"Tauc gap, between like materials": "an error in a change of 29%, against a bar of 9% and 24% for predicting no change"}}, "atoms_in_the_cell": {"Ge": 36, "Sb": 34, "Te": 30}, "density_g_per_cm3": 5.609, "youngs_modulus_gpa": 31.977, "mean_coordination": 3.14, "mean_bond_length_angstrom": 2.716, "formation_energy_ev_per_atom": 0.101, "bulk_modulus_gpa": 22.136, "shear_modulus_gpa": 12.697, "failures": [], "structure_from_the_learned_potential": {"cubic_cell_side_angstrom": 14.525, "positions_angstrom": {"Ge": [[1.173, 4.608, 11.147], [4.516, 4.653, 14.101], [13.215, 5.989, 8.973], [11.884, 6.328, 6.938], [5.055, 7.562, 2.25], [7.578, 2.17, 12.845], [1.257, 0.318, 0.114], [12.186, 8.885, 14.253], [2.351, 9.234, 7.514], [1.073, 2.769, 0.032], [8.136, 8.634, 13.9], [2.704, 3.546, 12.879], [2.369, 13.922, 12.638], [12.322, 8.173, 3.472], [5.117, 4.176, 5.677], [13.228, 3.247, 14.317], [11.356, 11.802, 11.564], [6.272, 5.388, 2.118], [6.709, 9.077, 5.729], [4.203, 8.898, 13.44], [3.786, 1.379, 12.348], [9.82, 11.226, 4.749], [3.595, 2.362, 2.471], [13.187, 13.078, 6.026], [13.499, 12.196, 12.731], [4.622, 8.204, 4.602], [10.345, 13.52, 1.379], [0.483, 13.385, 11.19], [1.733, 1.549, 6.007], [8.093, 12.899, 5.125], [3.827, 2.243, 4.853], [10.07, 7.86, 6.491], [5.617, 3.065, 1.213], [8.831, 3.683, 7.862], [6.284, 3.663, 7.775], [12.063, 0.701, 5.48]], "Sb": [[3.827, 11.872, 13.486], [5.816, 1.922, 10.752], [2.957, 6.699, 8.174], [11.889, 12.433, 3.645], [4.676, 9.672, 8.847], [12.533, 2.526, 7.34], [7.723, 7.436, 7.632], [11.773, 3.632, 2.043], [5.89, 0.967, 7.937], [13.312, 13.813, 0.332], [9.518, 12.926, 13.171], [14.298, 9.752, 7.881], [6.374, 13.175, 10.461], [10.834, 9.447, 10.365], [2.676, 12.98, 7.669], [3.763, 11.92, 10.306], [12.06, 3.992, 10.337], [7.563, 1.55, 3.059], [5.67, 11.371, 6.718], [12.216, 1.213, 12.976], [2.654, 1.17, 8.465], [13.974, 8.231, 10.322], [9.86, 7.224, 3.917], [7.934, 9.515, 9.732], [10.692, 4.169, 5.924], [8.244, 9.508, 3.504], [8.007, 12.021, 8.313], [9.403, 0.701, 5.329], [0.079, 9.867, 13.287], [14.444, 3.367, 5.242], [6.796, 5.179, 12.739], [14.421, 12.579, 8.69], [13.351, 1.517, 3.282], [8.962, 1.022, 8.125]], "Te": [[7.748, 13.21, 2.371], [13.594, 10.4, 2.901], [6.077, 7.765, 11.845], [9.117, 0.545, 11.339], [9.437, 5.053, 10.023], [2.583, 9.765, 4.945], [9.853, 1.779, 0.971], [5.498, 0.311, 4.955], [3.171, 6.847, 0.503], [2.1, 7.233, 11.025], [13.793, 6.996, 5.293], [8.363, 5.981, 0.587], [14.346, 1.39, 11.03], [11.512, 13.184, 9.421], [7.304, 11.328, 12.485], [5.875, 9.671, 0.953], [7.358, 4.743, 4.422], [1.092, 13.677, 4.996], [1.816, 10.934, 0.759], [5.048, 4.518, 9.928], [13.015, 6.917, 1.281], [13.397, 5.291, 12.693], [0.843, 4.777, 8.046], [1.578, 3.971, 2.276], [10.196, 10.273, 0.764], [2.985, 14.371, 1.984], [10.587, 7.598, 12.463], [3.316, 5.992, 5.198], [5.706, 0.593, 14.079], [10.9, 10.28, 6.901]]}}, "structure_relaxed_by_dft": {"cubic_cell_side_angstrom": 14.633, "positions_angstrom": {"Ge": [[1.027, 4.644, 11.246], [4.52, 4.728, 14.227], [13.326, 6.06, 9.07], [11.948, 6.199, 7.042], [5.028, 7.565, 2.279], [7.307, 2.435, 12.902], [1.244, 0.355, 0.058], [12.218, 9.18, 14.404], [2.393, 9.177, 7.503], [1.101, 2.834, 0.056], [7.779, 8.898, 13.986], [2.695, 3.645, 12.958], [2.405, 14.003, 12.743], [12.367, 8.036, 3.514], [5.286, 4.008, 5.612], [13.322, 3.242, 14.51], [11.29, 12.207, 11.322], [6.301, 5.409, 2.107], [6.822, 8.95, 5.742], [3.919, 9.173, 13.776], [3.733, 1.421, 12.42], [9.901, 11.251, 4.766], [3.749, 2.288, 2.417], [13.308, 12.987, 5.988], [13.461, 12.335, 12.622], [4.683, 8.119, 4.655], [10.672, 13.468, 1.437], [0.55, 13.435, 11.231], [1.787, 1.309, 5.889], [8.191, 12.993, 5.119], [3.927, 2.032, 4.802], [10.188, 7.816, 6.617], [5.75, 3.053, 1.115], [9.018, 3.389, 8.174], [6.447, 3.515, 7.779], [12.15, 0.525, 5.448]], "Sb": [[3.736, 12.141, 14.144], [5.723, 1.867, 10.748], [2.923, 6.622, 8.236], [12.02, 12.365, 3.631], [4.744, 9.622, 8.775], [12.752, 2.352, 7.354], [7.83, 7.334, 7.696], [11.911, 3.627, 2.185], [5.72, 0.845, 7.907], [13.441, 13.844, 0.227], [9.573, 13.3, 13.126], [14.54, 9.993, 8.011], [6.319, 13.141, 10.392], [10.916, 9.682, 10.295], [2.987, 12.978, 7.877], [3.823, 11.784, 10.398], [12.21, 4.008, 10.45], [7.886, 1.536, 2.991], [5.805, 11.272, 6.623], [12.436, 1.21, 13.027], [2.786, 1.171, 8.412], [14.073, 8.389, 10.389], [9.932, 7.172, 4.055], [8.031, 9.371, 9.759], [10.734, 3.97, 6.153], [8.351, 9.449, 3.53], [8.027, 11.884, 8.312], [9.488, 0.729, 5.516], [14.574, 9.984, 13.256], [14.621, 3.178, 5.17], [6.717, 5.367, 12.727], [0.253, 12.819, 8.639], [13.437, 1.37, 3.233], [9.011, 0.655, 8.533]], "Te": [[7.964, 13.309, 2.354], [13.684, 10.228, 2.959], [5.809, 8.099, 12.137], [9.284, 1.144, 11.604], [9.554, 5.016, 10.228], [2.66, 9.714, 4.946], [9.801, 2.195, 0.936], [5.551, 0.067, 5.031], [3.084, 6.887, 0.604], [2.03, 7.252, 11.08], [13.839, 6.792, 5.306], [8.247, 6.229, 0.466], [0.014, 1.406, 11.172], [11.574, 13.91, 9.331], [7.284, 11.683, 12.62], [5.646, 9.849, 1.158], [7.5, 4.881, 4.422], [1.081, 13.602, 4.836], [1.446, 11.061, 0.832], [5.04, 4.478, 9.821], [12.55, 6.923, 1.124], [13.302, 5.316, 12.838], [0.779, 4.767, 8.018], [1.705, 3.925, 2.359], [10.27, 10.807, 0.604], [3.084, 14.337, 1.815], [10.564, 8.048, 12.576], [3.442, 5.879, 5.286], [5.689, 0.63, 14.147], [11.023, 10.251, 6.897]]}}, "run_times": ["melt and quench on a learned NEP in LAMMPS, and an anneal on PET-MAD-S 1.6, 6 runs (100 atoms): 708 to 1,134 s each on 4 vCPUs (AMD EPYC, Intel Xeon).", "r²SCAN+rVV10 relaxation in VASP, 6 runs (100 atoms): 396 to 1,003 s each on 16 vCPUs (AMD EPYC, Intel Xeon).", "r²SCAN response to a field in VASP, with no result, 3 runs: 73 to 132 s each on 16 vCPUs (AMD EPYC, Intel Xeon).", "r²SCAN+rVV10 elastic constants in VASP, 6 runs (100 atoms): 652 to 1,133 s each on 16 vCPUs (AMD EPYC, Intel Xeon).", "HSE06 levels in VASP, 4 runs (100 atoms): 139 to 261 s each on 16 vCPUs (AMD EPYC).", "r²SCAN optical spectrum in VASP, 4 runs (100 atoms): 351 to 794 s each on 16 vCPUs (AMD EPYC, Intel Xeon).", "r²SCAN response to a field in VASP (100 atoms): 2,536 s on 16 vCPUs (Intel Xeon).", "r²SCAN+rVV10 force constants in VASP (100 atoms): 520 s on 16 vCPUs (AMD EPYC)."]}